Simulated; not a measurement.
{"formula": "In2Ga3As3S3", "space_group": "Pmm2", "property": "Seebeck coefficient against doping and temperature", "of": {"carriers": "electrons"}, "method": {"name": "Boltzmann equation at a constant relaxation time, on HSE06's bands with spin–orbit coupling, as our own script fitted them to its levels and r²SCAN's", "program": "The DFT code and BoltzTraP2 26.3.1", "known_error": "In our only tests with gaps over 1 eV in r²SCAN, on three oxides and TiCoSb, whose gaps reach 2.2 eV, it fell short of all 14 measured coefficients, typically by a third. Our checks add no k-points between the lines that a note describes, so a value can occasionally be off by several times what they show, above all where many bands cross near an edge, as in a supercell."}, "notes": ["Each mass is that of one parabolic band with as many electrons and the same conductivity or Seebeck coefficient.", "The values without an axis are for grains of all orientations side by side.", "While one sign of carrier conducts, the coefficient depends on how the relaxation time changes with energy, and not on its length. The second set of values has scattering in proportion to the density of states, which in doped crystals missed measurements by more, nearly always falling short, and sometimes had the wrong sign.", "Doping only moves the Fermi level in the static crystal's bands, which is crude at 10²¹ per cm³. Phonon drag and polarons are left out, and whether the crystal can be so doped or so heated isn't calculated.", "The remaining notes are on the crystal's structure and ground state.", "The gap in r²SCAN+rVV10 is typically 20 to 30% too narrow, by our tests."], "caution": "Some of these results are doubtful; see the notes after them.", "values": {"net_doping_per_cm3": [1e+18, 1e+19, 1e+20, 1e+21], "seebeck_coefficient_microvolt_per_K": {"300 K": [-242, -87, -32, null], "600 K": [-333, -155, -66, null], "900 K": [-396, -211, -102, null]}, "seebeck_coefficient_with_scattering_by_density_of_states_microvolt_per_K": {"300 K": [-195, -52, 16, null], "600 K": [-277, -102, 9, null], "900 K": [-328, -142, -4, null]}, "seebeck_coefficient_by_axis_microvolt_per_K": {"a": {"300 K": [-241, -87, -35, null], "600 K": [-333, -154, -73, null], "900 K": [-398, -214, -117, null]}, "b": {"300 K": [-243, -87, -28, null], "600 K": [-333, -154, -56, null], "900 K": [-393, -206, -85, null]}, "c": {"300 K": [-243, -88, -33, null], "600 K": [-334, -156, -65, null], "900 K": [-397, -211, -97, null]}}, "conductivity_over_relaxation_time_1e18_per_ohm_m_s": {"300 K": [0.19, 1.8, 12, null], "600 K": [0.18, 1.7, 12, null], "900 K": [0.16, 1.5, 11, null]}, "conductivity_over_relaxation_time_by_axis_1e18_per_ohm_m_s": {"a": {"300 K": [0.22, 2.0, 14, null], "600 K": [0.2, 1.9, 14, null], "900 K": [0.19, 1.8, 14, null]}, "b": {"300 K": [0.18, 1.6, 11, null], "600 K": [0.16, 1.5, 10, null], "900 K": [0.15, 1.4, 9.6, null]}, "c": {"300 K": [0.18, 1.7, 12, null], "600 K": [0.17, 1.6, 11, null], "900 K": [0.15, 1.4, 11, null]}}, "undoped_seebeck_coefficient_microvolt_per_K": {"900 K": -521}, "undoped_seebeck_coefficient_with_scattering_by_density_of_states_microvolt_per_K": {"900 K": -907}, "undoped_seebeck_coefficient_by_axis_microvolt_per_K": {"a": {"900 K": -164}, "b": {"900 K": -1011}, "c": {"900 K": -725}}, "undoped_conductivity_over_relaxation_time_1e18_per_ohm_m_s": {"900 K": 0.00011}, "undoped_conductivity_over_relaxation_time_by_axis_1e18_per_ohm_m_s": {"a": {"900 K": 0.00016}, "b": {"900 K": 7.8e-05}, "c": {"900 K": 9.2e-05}}, "undoped_carriers_of_each_sign_per_cm3": {"900 K": 520000000000000.0}, "fermi_level_above_the_conduction_band_bottom_eV": {"300 K": [0.0, 0.11, 0.42, null], "600 K": [-0.07, 0.09, 0.4, null], "900 K": [-0.16, 0.05, 0.37, null]}, "conductivity_mass_in_electron_masses": {"300 K": [0.15, 0.16, 0.23, null], "600 K": [0.16, 0.17, 0.24, null], "900 K": [0.17, 0.18, 0.25, null]}, "seebeck_mass_in_electron_masses": {"300 K": [0.14, 0.14, 0.23, null], "600 K": [0.14, 0.15, 0.24, null], "900 K": [0.16, 0.16, 0.26, null]}, "highest_power_factor_over_relaxation_time_1e10_W_per_m_K2_s": {"300 K": 1.7, "600 K": 6.9, "900 K": 16}, "doping_at_that_power_factor_per_cm3": {"300 K": 2e+20, "600 K": 2e+20, "900 K": 2e+20}, "seebeck_coefficient_at_that_power_factor_microvolt_per_K": {"300 K": -32, "600 K": -62, "900 K": -91}, "with_a_coefficient_of_at_least_100_microvolt_per_K": {"highest_power_factor_over_relaxation_time_1e10_W_per_m_K2_s": {"300 K": 1.5, "600 K": 4.1, "900 K": 12}, "doping_at_that_power_factor_per_cm3": {"300 K": 4e+18, "600 K": 2e+19, "900 K": 1e+20}, "seebeck_coefficient_at_that_power_factor_microvolt_per_K": {"300 K": -135, "600 K": -128, "900 K": -100}}, "gap_of_these_bands_eV": 1.7}, "structure": {"cell": {"a": 3.981, "b": 12.082, "c": 5.595}, "sites": [["In", "2g", 0, 0.3412, 0], ["Ga", "1a", 0, 0, 0.0314], ["Ga", "2h", 0.5, 0.1656, 0.5267], ["As", "1c", 0.5, 0, 0.7796], ["As", "2g", 0, 0.1656, 0.2763], ["S", "1b", 0, 0.5, 0.2558], ["S", "2h", 0.5, 0.3339, 0.7208]], "relaxed_in": "r²SCAN+rVV10", "starting_structure": "a calculated one, made by putting other elements into a structure from the Materials Project or the Crystallography Open Database and relaxing it with the learned potential PET-OMat"}, "ground_state": {"method": "r²SCAN+rVV10", "program": "dft", "energy_above_hull_meV_per_atom": 35, "magnetic_order": "none"}, "notes_on_the_results": {"notes": ["The bands are r²SCAN's, corrected by a fit to HSE06's own levels at 50 k-points. Near the edges the fit misses a point that is left out of it by about 11 meV, on average.", "The bands have a gap of 1.70 eV, against a gap of 1.28 eV in r²SCAN with spin–orbit coupling.", "The sums count the calculated bands' states within 1.2 eV of the band edges, with BoltzTraP2's limit on the Fermi function's argument (fd._FD_XMAX) set to 60. For the second set, our script finds the mean squared velocity at each energy in bins of 0.005 meV, on up to eight randomly shifted k-meshes.", "BoltzTraP2 interpolated the bands from 493 k-points that symmetry leaves distinct, and misses further points near the edges by about 1 meV. The crystal's lattice planes lie up to 12.1 Å apart, so each k-point near a band edge was put on a line of 16 across the zone, at right angles to those planes. As a check, the sums were repeated with lines of half as many, and with a Fourier series that is smoother from one line to the next, each time with other random shifts. That changes the given tables of Seebeck coefficients and conductivities by 4% or less, with a coefficient's size taken as at least 86 μV/K and at most 500.", "The undoped values hang on the gap, and the coefficient above all on the assumption that electrons and holes have the same relaxation time. At 900 K they hold only for a perfect crystal, since a real one's defects can outnumber so few carriers. At 300 and 600 K so few carriers cross the gap that they aren't given.", "A null Seebeck coefficient at one doping is where the Fermi level would lie over 0.5 eV beyond the gap, which wasn't calculated.", "The highest power factor is sought among the dopings of 10¹⁷ to 10²¹ per cm³ that give the coefficient the carriers' own sign, and leave the Fermi level within 0.5 eV of the gap. At 300, 600 and 900 K it is still rising at one of those limits. At 300, 600 and 900 K its coefficient is under 100 μV/K in size, so the carriers' own conduction of heat would leave a poor thermoelectric."]}, "run_times": {"this_property": ["r²SCAN single point, 2 runs (11 atoms): 9 s (32 k-points) and 29 s (140 k-points) on 4 vCPUs (AMD EPYC).", "r²SCAN single point with band energies (11 atoms, 32 k-points, bands at 80 k-points): 11 s on 16 vCPUs (AMD EPYC).", "r²SCAN single point with band energies (11 atoms, 32 k-points, bands at 11 k-points): 15 s on 4 vCPUs (AMD EPYC).", "r²SCAN+SOC single point with band energies, 6 runs (11 atoms, 32 k-points): from 18 s (bands at 8 k-points) to 57 s (bands at 78 k-points) on 16 vCPUs, summing to 4.3 min.", "Gaussian-process model of a hybrid's correction to the bands, 4 runs: 1 to 2 s each on 4 vCPUs (AMD EPYC), summing to 7 s.", "HSE06+SOC single point with band energies, 3 runs (11 atoms, 18 k-points, light settings): from 2.1 min (bands at 12 k-points) to 5.4 min (bands at 18 k-points) on 16 vCPUs, summing to 10 min.", "r²SCAN+SOC single point with band energies, 3 runs (11 atoms, 32 k-points, bands at 86 k-points): 48 to 55 s each on 16 vCPUs (Intel Xeon), summing to 2.5 min.", "BoltzTraP2, band interpolation and Boltzmann transport, 3 runs (11 atoms, 16 bands): from 23 s to 35 s (both of those: 493 irreducible k-points) on 4 vCPUs (Intel Xeon), summing to 83 s.", "Together these used 4.8 vCPU-hours."]}}